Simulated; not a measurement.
{"formula": "CeFe4Al8", "space_group": "I4/mmm", "property": "electric field gradients and quadrupole couplings", "method": {"name": "r²SCAN", "program": "dft", "known_error": "In our tests on 74 crystals, none a known magnet or with a U, 83 quadrupole couplings lay typically 10% from the measured ones, but small ones can be far off, and in four salts with nearly degenerate d orbitals Fe's Mössbauer splittings were mostly 1.6 to 3 times too large."}, "notes": ["The gradients are for atoms at rest. Vzz is the tensor's principal value of largest size. A coupling is the size of eQVzz/h, for the isotope's tabulated quadrupole moment Q (Stone, IAEA, INDC(NDS)-0833, 2021). A site's number counts its element's sites in the structure's order.", "Spin–orbit coupling is left out, which can move the gradients at and beside Ce. In our tests it moved some heavy elements' by next to nothing, and Bi's in Bi₂Se₃ by over half.", "The remaining notes are on the crystal's structure and ground state.", "r²SCAN leaves the 4f electron of trivalent Ce at the Fermi level, which can make an insulator a metal. A partly filled 4f shell has several states in r²SCAN, and a calculation can end in one that is up to 0.1 eV per atom above the lowest.", "r²SCAN can give a metal moments that are too large, or that the real one lacks, and can choose the wrong order."], "caution": "Some of these results are doubtful; see the notes after them.", "structure": {"cell": {"a": 8.799, "c": 4.982}, "sites": [["Ce", "2a", 0, 0, 0], ["Fe", "8f", 0.25, 0.25, 0.25], ["Al", "8i", 0.3451, 0, 0], ["Al", "8j", 0.2769, 0.5, 0]], "relaxed_in": "r²SCAN", "starting_structure": "a calculated one from the Materials Project"}, "values": {"sites": {"Ce": {"Vzz_1e21_V_per_m2": null}, "Fe": {"Vzz_1e21_V_per_m2": -2.81, "asymmetry": 0.05}, "Al1": {"Vzz_1e21_V_per_m2": 1.76, "asymmetry": 0.97, "isotope": "27Al", "quadrupole_coupling_size_MHz": 6.25, "highest_NQR_line_MHz": 1.66}, "Al2": {"Vzz_1e21_V_per_m2": 2.96, "asymmetry": 0.7, "Vzz_axis": "at right angles to c", "isotope": "27Al", "quadrupole_coupling_size_MHz": 10.5, "highest_NQR_line_MHz": 2.91}}}, "ground_state": {"method": "r²SCAN", "program": "dft", "energy_above_hull_meV_per_atom": 0, "magnetic_order": "ferrimagnetic"}, "notes_on_the_results": {"notes": ["In 10²¹ V/m², Vzz comes out as +7.9 (asymmetry 0.44) at Ce. That isn't given as a value, since the f shell may be partly filled, and this calculation can't be relied on for which of its orbitals are filled.", "By Löwdin's projections, Al1's p orbital along the axis of Vzz holds 0.67 electrons, and the two across it 0.81 each on average; Al2's p orbital along the axis of Vzz holds 0.66 electrons, and the two across it 0.83 each on average. These counts move charge from anions to cations, so they compare only between sites with like neighbours, and to about 0.03 electron. In our tests an imbalance of under 0.2 electron followed the gradient poorly.", "At Fe, a coarser mesh of k-points may change the gradient by up to a quarter, or by 0.04 × 10²¹ V/m² where it is small.", "The gradients are those of the magnetic state, whose order, uneven filling of the orbitals or slight distortion can give a site a gradient or an asymmetry that the structure's symmetry forbids. Where it makes a site's atoms differ, the largest is given. Vzz runs from −2.81 to −2.47 at Fe. An NQR line leaves out the hyperfine field of that order, which would split it.", "Where the asymmetry is near 1, Vzz's sign and axis say little."]}, "run_times": {"this_property": ["r²SCAN single point with electric field gradients, 2 runs (13 atoms, spin-polarised): 33 s (500 k-points) and 65 s (1,215 k-points) on 16 vCPUs (AMD EPYC).", "r²SCAN single point (13 atoms, 500 k-points, spin-polarised): 40 s on 16 vCPUs (AMD EPYC).", "Together these used 37 vCPU-minutes."]}}